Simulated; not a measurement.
{"formula": "SrRu(PO4)2", "space_group": "C2/m", "property": "band gap", "method": {"name": "HSE06, without phonons or spin–orbit coupling", "program": "dft", "known_error": "In our one test on a magnet of a 4d or 5d metal HSE06's gap was about 2 eV wider than the measured one, and in 44 magnetic insulators of 3d metals it missed by 0.7 eV on average."}, "notes": ["Whether the gap is direct is judged in the zone of the magnetic cell, which is twice as large as the crystal's primitive cell and folds its bands.", "The remaining notes are on the crystal's structure and ground state.", "r²SCAN can choose the wrong magnetic order, or give one to a crystal that really has none."], "caution": "The crystal's structure or ground state is in some doubt; see the notes after the results.", "structure": {"cell": {"a": 7.968, "b": 5.23, "c": 7.409, "beta": 94.17}, "sites": [["Sr", "2a", 0, 0, 0], ["Ru", "2c", 0, 0, 0.5], ["P", "4i", 0.3694, 0, 0.7122], ["O", "4i", 0.242, 0, 0.5458], ["O", "4i", 0.3013, 0, 0.8964], ["O", "8j", 0.019, 0.2568, 0.3015]], "relaxed_in": "r²SCAN", "starting_structure": "a calculated one, made by putting other elements into a structure from the Materials Project or the Crystallography Open Database and relaxing it with the learned potential PET-OMat"}, "values": {"band_gap_eV": 2.38, "gap_type": "indirect, but nearly direct", "least_direct_gap_eV": 2.39}, "ground_state": {"method": "r²SCAN", "program": "dft", "energy_above_hull_meV_per_atom": 5, "band_gap_eV": 0.79, "magnetic_order": "antiferromagnetic"}, "notes_on_the_results": {"notes": ["The remaining notes are on the crystal's structure and ground state.", "The ground state leaves out spin–orbit coupling, which is strong on Ru, and can change or remove the moments, and with them the order and any gap."]}, "run_times": {"this_property": ["HSE06 single point with band energies (24 atoms, 30 k-points, bands at 7 k-points, spin-polarised): 59 s on 16 vCPUs (AMD EPYC)."]}}